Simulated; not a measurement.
{"title": "Selective deposition: binding and first reactions of HCOOH [formic acid] on amorphous Si₃N₄ with 4.3 NH₂ and 4.3 NH per nm²", "notation": "A star marks what is bound to the surface.", "series": [{"series": "Selective deposition: HCOOH [formic acid] on each surface", "what_changes": "the surface"}, {"series": "Selective deposition: each inhibitor on amorphous Si₃N₄ with 4.3 NH₂ and 4.3 NH per nm²", "what_changes": "the inhibitor"}], "method": {"slab": "The slab was cut from a glass that learned NEP potentials quenched from the melt, and that r²SCAN+rVV10 relaxed to zero stress. Its lower part is held, and the cut bonds there are capped with H. The learned PET-MAD-S 1.6 annealed both the glass and the slab's top, and r²SCAN+rVV10 then chose among several forms. For this record DFT relaxed all but the 39 held atoms of the slab's 105 (Si₃₁N₄₆H₂₈), in a periodic cell of 10.73 by 10.87 Å at 87° (1.16 nm²) that is 27.5 Å high.", "dft": "Plane-wave PAW DFT, with a cutoff of 540 eV (around which the plane waves fade out), the Γ point alone, Gaussian smearing of 0.01 eV and a dipole correction. Each gas is one molecule in a box, at the same cutoff. Structures were converged on r²SCAN+rVV10's own forces, to 0.03 eV/Å unless a doubt says otherwise, by our optimiser, in which a learned potential only chooses the next point. Each energy is then a single point with a search for lower electronic states, magnetic ones included. The values in HSE06-D3(BJ), optB88-vdW, rev-vdW-DF2 and ωB97M-V are such single points on r²SCAN+rVV10's structures, and not those methods' own minima or saddles.", "search_for_poses": "Poses of the whole molecule were proposed by the learned potential PET-MAD-S 1.6.0 and another learned potential, from 208 starts and by brief heating. DFT relaxed 7 of the lowest. The bound state is the lowest that stayed whole, of those and of the reactions' own starts, and a lower one may exist.", "search_for_reactions": "The sorts of reaction were chosen by rule, from the molecule's groups and the face's sites. Each was searched with the potential PET-MAD (PET-MAD-S 1.6, learned from r²SCAN without spin), with D3(BJ) added, from many docked starts at a few sites of each kind and from the lowest poses, by climbing from half-made bonds and by driving them. A second search with a learned potential proposed further paths. DFT followed the likeliest paths of the likeliest sorts, going by their tops and by how firmly their products are held. A product is its own path's, and a lower one may lie at another site. A saddle has a negative curvature in DFT, and was followed down on both sides. No barrier was searched for between the gas, the bound state and a path's own start. A lower path, or another reaction altogether, may exist.", "warnings": "The optimiser's points go through the program's interface for dynamics, which can warn of a trajectory's energy whenever the search jumps to an unrelated structure. A real change of electronic state at a given structure shows against its single point, and is then listed as a doubt.", "states": "All of these are r²SCAN+rVV10's, unless a key names another method. An atom's number is its place in the cell, and a bonded neighbour is any atom within about 1.3 times the sum of the covalent radii, which at a saddle can be a mere contact. Energies count from the surface before the step, with any arriving gas far away. An imaginary wavenumber is from DFT's curvature along a direction that the optimiser's model gave, so its size is a lower limit. A slab's gap and edges are those of the whole thin slab at its k-points, surface states and underside included, so they aren't the material's own. Where a molecule has no bound empty level, its LUMO is a state of its box. The dipole is the whole cell's, and is positive where its positive end is on top. Lists of vibrations hold the other atoms still, and so can give a smaller imaginary one. Positions are those of the molecule and the atoms that hold it, with the vacuum along +z."}, "known_errors": ["This method's transition states missed our check against measurements: r²SCAN+rVV10 put 18 of 19, mostly of small molecules on silicon and metals, lower against the gas than experiments do, and was off by 0.38 eV on average (76% of their mean size, or 3.7 decades in a rate at 250 °C), and rev-vdW-DF2 by 0.30 eV (59%). A second check judged r²SCAN+rVV10's mean errors by pass marks that we fixed beforehand. Its measurements are mostly of small molecules, and its desorptions mostly of weakly bound ones, near 200 K. The 55 free-energy barriers to desorption from metals were 22% off, mostly too high, which passes, but is no better than guessing one value for all (rev-vdW-DF2 was 30% off, mostly too low, and misses). Without Au and Ag r²SCAN+rVV10's error is 32%, which would miss. The 31 on bare oxides and graphite were 18% off, which passes (rev-vdW-DF2 was 29% off, and misses). The 20 prefactors of desorption were 1.5 decades off, mostly too high, which only just passes, but is no better than guessing one value for all. The 16 free-energy barriers to a first reaction on metals were 26% off, mostly too low, which misses (rev-vdW-DF2 was 26% off, mostly too low, and misses). The 14 free-energy barriers to a layer's decomposition on metals were 51% off, mostly too high, which misses, and is no better than guessing one value for all (rev-vdW-DF2 was 50% off, and misses). The worst was four times too high, in a perfect layer that left its fragments no free site, and 3 more layers gave no value. The 10 chances that a precursor reacts at a collision were 4.2 decades off, too high in 8, which misses, and is no better than guessing one value for all (rev-vdW-DF2 was 4.0 decades off, too high in 8, and misses). About half of those references are our estimates from the dose that saturates a face, whereas the calculation is for its best site. The 12 chances that H₂ or CH₄ reacts at a collision with a metal were 1.6 decades off, too high in 12, which passes (rev-vdW-DF2 was 1.0 decades off, too high in 10, and passes). The 43 full layers' densities were 27% off, which misses. On metals the outcome was right for 42 of 43 molecules that react on heating, and 18 of 27 that leave whole, which misses. Another 5 of its slowest cases hadn't ended. No rate was checked for a precursor of Mo, Ru or Hf, on a native oxide, or for any precursor on a layer.", "In r²SCAN+rVV10, 39 bound states moved by 0.02 eV on average (1% of the binding), and by 0.2 eV at most. The tops of 34 fastest reactions moved by 0.11 eV (11% of the barrier): four were lower by 0.1 to 0.5 eV, and three were higher, the worst by 0.8 and 1.2 eV. Once a slower reaction's top fell by 0.5 eV, which made it the fastest. Both searches share their potentials and their rules for sites, so they can miss the same path.", "Outside the rates, energies are electronic ones, extrapolated to no smearing, with no zero-point, thermal or entropy terms and no spin–orbit coupling. They hold for this slab and coverage, and the slab's size wasn't varied for this case.", "The face is one ideal slab, without steps, defects or impurities other than any that its description names, and it carries one such molecule in each cell.", "These are calculated steps on ideal slabs, and no forecast of whether or where a film grows, even where the methods agree. A rule that we built on such steps called 22 of 50 published cases of selective deposition rightly (44%), where always saying “no selectivity” gets 25.", "The Si₃N₄ slab isn't in its lowest form. The values here count from the slab as it was prepared, unless they say otherwise."], "doubts": ["This is one patch of 1.2 nm² of one glass, whose sites differ from each other and from other patches'. Its top has tetrahedra that share an edge, which may be unusually reactive."], "binding": {"value": {"quantity": "adsorption energy, which is negative where it binds. With its sign turned it's the barrier to desorption, if none lies in the way of adsorption", "eV": {"r²SCAN+rVV10": -1.02, "HSE06-D3(BJ)": -1.04, "optB88-vdW": -1.01, "rev-vdW-DF2": -0.95, "ωB97M-V": -0.91}, "agreement": "The slab's 5 methods with dispersion agree on the sign, and span 0.13 eV, or 13% of r²SCAN+rVV10's value."}, "relaxed_poses_above_the_lowest_in_r²SCAN+rVV10_eV": "0.00, 0.00, 0.03, 0.03, 0.08, 0.08, 0.48. These are the relaxations' own energies, before any search for a lower magnetic state.", "held_by": "1 hydrogen bond between its H and the face's N and 1 hydrogen bond between its O and the face's H", "shortest_distances_Å": {"its H to the face's N": 1.51, "its O to the face's H": 1.86}, "its_most_stretched_bond": "O–H, by 10%", "states": {"the surface alone": {"bonded_neighbours_Å": {"N97": "H98 1.01, H99 1.01, Si63 1.72", "H102": "N100 1.01"}, "bader_charges_e": {"N97": -1.57, "H102": 0.38}, "gap_eV": {"r²SCAN+rVV10": 3.77, "HSE06-D3(BJ)": 4.4}, "band_edges_from_the_vacuum_eV": {"r²SCAN+rVV10": {"highest_filled": -4.53, "lowest_empty": -0.76}, "HSE06-D3(BJ)": {"highest_filled": -5.15, "lowest_empty": -0.75}}, "dipole_e_Å": 0.48}, "the free molecule": {"bonded_neighbours_Å": {"O106": "H109 0.97, C107 1.34", "O108": "C107 1.20", "H109": "O106 0.97"}, "bader_charges_e": {"O106": -1.15, "O108": -1.21, "H109": 0.59}, "homo_lumo_gap_eV": {"r²SCAN+rVV10": 6.06, "HSE06-D3(BJ)": 7.47}}, "the bound molecule": {"bonded_neighbours_Å": {"N97": "H99 1.02, H98 1.02, Si63 1.78", "H102": "N100 1.02", "O106": "H109 1.07, C107 1.30", "O108": "C107 1.22", "H109": "O106 1.07"}, "bader_charges_e": {"N97": -1.51, "H102": 0.46, "O106": -1.24, "O108": -1.24, "H109": 0.62, "sum over the atoms from the gas": -0.11}, "gap_eV": {"r²SCAN+rVV10": 3.97, "HSE06-D3(BJ)": 4.73}, "dipole_e_Å": 0.12}}, "vibrations": {"method": "r²SCAN+rVV10, harmonic, with imaginary wavenumbers written as negative", "moving_atoms": "CH5NO2", "zero_point_energy_less_the_reactants_eV": 0.04, "wavenumbers_per_cm": [3535, 3450, 3224, 2906, 2040, 1733, 1568, 1548, 1418, 1274, 1266, 1258, 1055, 922, 819, 800, 716, 585, 488, 372, 202, 182, 171, 113, 107, 93, 82]}, "positions_Å": "Si63 1.44 4.24 12.33; N97 1.51 4.99 13.94; H98 1.25 5.98 13.90; H99 0.90 4.53 14.61; N100 7.13 7.76 14.07; H102 6.67 6.96 14.52; O106 3.81 4.50 14.98; C107 4.62 5.52 14.88; O108 5.78 5.50 15.23; H109 2.87 4.74 14.55; H110 4.16 6.43 14.44"}, "reactions": [{"sort": "condensation of its O–H with the face's N–H group", "equation": "NH₂* + HCOOH → O₂CH* + NH₃", "reacting_bonds": {"where_the_path's_search_began": "in place of an NH₂ bonded to one Si, with the acid's other oxygen binding", "bonds_to_form": ["H109–N103", "Si71–O108"], "bonds_to_break": ["O106–H109"], "bonds_free_to_break_or_stay": ["Si71–N103"]}, "outcome": "Two saddles were found on the path. The product has a lower form, which a learned potential found and DFT relaxed, and the way to it wasn't calculated.", "values": [{"quantity": "barrier, from the bound molecule to the highest saddle", "eV": {"r²SCAN+rVV10": 0.91, "HSE06-D3(BJ)": 1.0, "optB88-vdW": 0.86, "rev-vdW-DF2": 0.89, "ωB97M-V": 0.86}, "agreement": "The slab's 5 methods with dispersion span 0.14 eV, or 15% of r²SCAN+rVV10's value."}, {"quantity": "energy of the highest saddle, from the reactants apart", "eV": {"r²SCAN+rVV10": -0.11, "HSE06-D3(BJ)": -0.04, "optB88-vdW": -0.16, "rev-vdW-DF2": -0.06, "ωB97M-V": -0.05}, "agreement": "The slab's 5 methods with dispersion agree on the sign, and span 0.12 eV, or 109% of r²SCAN+rVV10's value."}, {"quantity": "reaction energy with all the products on the surface, from the reactants apart", "eV": {"r²SCAN+rVV10": -0.76, "HSE06-D3(BJ)": -0.69, "optB88-vdW": -0.79, "rev-vdW-DF2": -0.68, "ωB97M-V": -0.74}, "agreement": "The slab's 5 methods with dispersion agree on the sign, and span 0.11 eV, or 14% of r²SCAN+rVV10's value."}, {"quantity": "reaction energy with the by-product in the gas, from the reactants apart", "eV": {"r²SCAN+rVV10": -0.45, "HSE06-D3(BJ)": -0.42, "optB88-vdW": -0.47, "rev-vdW-DF2": -0.41, "ωB97M-V": -0.44}, "agreement": "The slab's 5 methods with dispersion agree on the sign, and span 0.06 eV, or 13% of r²SCAN+rVV10's value."}, {"quantity": "the same, with the product in its settled form", "eV": {"r²SCAN+rVV10": -0.59, "HSE06-D3(BJ)": -0.55, "optB88-vdW": -0.61, "rev-vdW-DF2": -0.55, "ωB97M-V": -0.6}, "agreement": "The slab's 5 methods with dispersion agree on the sign, and span 0.06 eV, or 10% of r²SCAN+rVV10's value."}, {"quantity": "desorption energy of the by-product, which includes the surface's relaxation afterwards, with no barrier searched for", "eV": {"r²SCAN+rVV10": 0.31, "HSE06-D3(BJ)": 0.28, "optB88-vdW": 0.32, "rev-vdW-DF2": 0.27, "ωB97M-V": 0.3}, "agreement": "The slab's 5 methods with dispersion agree on the sign, and span 0.05 eV, or 16% of r²SCAN+rVV10's value."}], "notes": ["Where two minima follow each other on the path, the saddle between them wasn't located. They can differ in conformation or in bonding."], "states": [{"state": "the path's start", "is": "a minimum", "energy_eV": -0.84, "lengths_Å": {"H109–N103": 1.58, "Si71–O108": 3.97, "O106–H109": 1.05, "Si71–N103": 1.75}, "bonded_neighbours_Å": {"Si71": "N66 1.73, N103 1.75, N70 1.77, N58 1.80", "N103": "H104 1.01, H105 1.02, Si71 1.75", "O106": "H109 1.05, C107 1.30", "O108": "C107 1.22", "H109": "O106 1.05"}, "bader_charges_e": {"Si71": 3.18, "N103": -1.52, "O106": -1.23, "O108": -1.26, "H109": 0.62, "sum over the atoms from the gas": -0.1}, "gap_eV": {"r²SCAN+rVV10": 3.88, "HSE06-D3(BJ)": 4.58}, "dipole_e_Å": 0.24}, {"state": "saddle 1", "is": "a saddle", "energy_eV": -0.15, "lengths_Å": {"H109–N103": 1.07, "Si71–O108": 2.26, "O106–H109": 1.58, "Si71–N103": 1.85}, "angles_deg": {"O106–H109–N103": 165, "Si71–N103–H109": 112, "N103–Si71–O108": 81}, "imaginary_wavenumber_per_cm": 142, "bonded_neighbours_Å": {"Si71": "N66 1.74, N70 1.76, N103 1.85, N58 1.92, O108 2.26", "N103": "H105 1.02, H104 1.03, H109 1.07, Si71 1.85", "O106": "C107 1.24", "O108": "C107 1.27, Si71 2.26", "H109": "N103 1.07"}, "bader_charges_e": {"Si71": 3.15, "N103": -1.43, "O106": -1.25, "O108": -1.31, "H109": 0.54}, "gap_eV": {"r²SCAN+rVV10": 3.86, "HSE06-D3(BJ)": 4.57}, "dipole_e_Å": 0.03}, {"state": "intermediate 1", "is": "a minimum", "energy_eV": -0.26, "lengths_Å": {"H109–N103": 1.03, "Si71–O108": 1.83, "O106–H109": 1.76, "Si71–N103": 1.93}}, {"state": "intermediate 2", "is": "a minimum", "energy_eV": -0.26, "lengths_Å": {"H109–N103": 1.02, "Si71–O108": 1.8, "O106–H109": 1.99, "Si71–N103": 2.0}}, {"state": "saddle 2", "is": "a saddle", "energy_eV": -0.11, "lengths_Å": {"H109–N103": 1.01, "Si71–O108": 1.72, "O106–H109": 2.72, "Si71–N103": 2.59}, "angles_deg": {"O106–H109–N103": 100, "Si71–N103–H109": 117, "N103–Si71–O108": 72}, "imaginary_wavenumber_per_cm": 128, "bonded_neighbours_Å": {"Si71": "O108 1.72, N66 1.77, N70 1.78, N58 1.81", "N103": "H109 1.01, H105 1.02, H104 1.02", "O106": "C107 1.20", "O108": "C107 1.33, Si71 1.72", "H109": "N103 1.01"}, "bader_charges_e": {"Si71": 3.18, "N103": -1.15, "O106": -1.21, "O108": -1.42, "H109": 0.34}, "gap_eV": {"r²SCAN+rVV10": 3.87, "HSE06-D3(BJ)": 4.59}, "dipole_e_Å": 0.19}, {"state": "the path's end", "is": "a minimum", "energy_eV": -0.76, "lengths_Å": {"H109–N103": 1.01, "Si71–O108": 1.68, "O106–H109": 3.99, "Si71–N103": 4.2}, "bonded_neighbours_Å": {"Si71": "O108 1.68, N66 1.73, N70 1.76, N58 1.78", "N103": "H109 1.01, H104 1.01, H105 1.02", "O106": "C107 1.20", "O108": "C107 1.33, Si71 1.68", "H109": "N103 1.01"}, "bader_charges_e": {"Si71": 3.21, "N103": -1.09, "O106": -1.22, "O108": -1.44, "H109": 0.34}, "gap_eV": {"r²SCAN+rVV10": 3.87, "HSE06-D3(BJ)": 4.56}, "dipole_e_Å": 0.25}, {"state": "the surface after the step", "is": "a minimum", "lengths_Å": {"Si71–O108": 1.69}, "bonded_neighbours_Å": {"Si71": "O108 1.69, N66 1.73, N70 1.76, N58 1.78", "O106": "C107 1.20", "O108": "C107 1.33, Si71 1.69"}, "bader_charges_e": {"Si71": 3.2, "O106": -1.23, "O108": -1.42}, "gap_eV": {"r²SCAN+rVV10": 3.74, "HSE06-D3(BJ)": 4.57}, "band_edges_from_the_vacuum_eV": {"r²SCAN+rVV10": {"highest_filled": -4.71, "lowest_empty": -0.97}, "HSE06-D3(BJ)": {"highest_filled": -5.33, "lowest_empty": -0.76}}, "dipole_e_Å": 0.35}, {"state": "the leaving gas", "is": "a molecule of NH₃", "lengths_Å": {"H109–N103": 1.01}, "bonded_neighbours_Å": {"N103": "H109 1.01, H105 1.01, H104 1.01", "H109": "N103 1.01"}, "bader_charges_e": {"N103": -1.05, "H109": 0.35}, "homo_lumo_gap_eV": {"r²SCAN+rVV10": 6.23, "HSE06-D3(BJ)": 6.76}}, {"state": "the settled product", "bonded_neighbours_Å": {"Si71": "O108 1.69, N66 1.72, N70 1.76, N58 1.78", "O106": "C107 1.20", "O108": "C107 1.33, Si71 1.69"}, "bader_charges_e": {"Si71": 3.21, "O106": -1.23, "O108": -1.42}, "gap_eV": {"r²SCAN+rVV10": 3.89, "HSE06-D3(BJ)": 4.64}, "dipole_e_Å": 0.26}], "vibrations_at_its_top": {"method": "r²SCAN+rVV10, harmonic, with imaginary wavenumbers written as negative", "moving_atoms": "CH5N2O2Si", "zero_point_energy_less_the_reactants_eV": 0.04, "wavenumbers_per_cm": [3574, 3534, 3483, 3318, 2923, 1772, 1686, 1611, 1415, 1224, 1130, 1036, 1028, 786, 761, 680, 661, 598, 557, 546, 506, 471, 416, 349, 312, 228, 220, 186, 170, 149, 67, 35, -106]}, "positions_Å": {"saddle 2": "N58 -0.27 1.40 12.28; N66 2.17 2.65 12.51; N70 2.29 -0.04 13.37; Si71 1.22 1.38 13.30; N103 -0.49 0.20 14.83; H104 -0.29 -0.80 14.90; H105 -1.36 0.29 14.33; O106 1.99 1.06 16.41; C107 1.48 2.06 15.99; O108 1.08 2.29 14.75; H109 -0.60 0.58 15.76; H110 1.27 2.94 16.62", "the surface after the step": "N58 -0.25 1.35 12.26; N66 2.21 2.70 12.60; N70 2.34 -0.02 13.31; Si71 1.27 1.38 13.19; O106 -0.98 0.66 15.40; C107 0.06 1.20 15.67; O108 0.93 1.73 14.81; H110 0.41 1.37 16.70"}}, {"sort": "scission of its O–H bond", "equation": "HCOOH → O₂CH* + H*, by O–H scission, opening one of the face's Si–N bonds", "reacting_bonds": {"where_the_path's_search_began": "with the molecule's H brought to an NH bonded to two Si, and its O to a Si atom bonded to four N and one Si, across the bond between those", "bonds_to_form": ["H109–N72", "O106–Si69"], "bonds_to_break": ["O106–H109", "N72–Si69"]}, "outcome": "Three saddles were found on the path.", "doubts": ["Some of these results are doubtful; see the notes after them."], "values": [{"quantity": "barrier, from the bound molecule to the highest saddle", "eV": {"r²SCAN+rVV10": 0.41, "HSE06-D3(BJ)": 0.43, "optB88-vdW": 0.35, "rev-vdW-DF2": 0.36, "ωB97M-V": 0.37}, "agreement": "The slab's 5 methods with dispersion span 0.08 eV, or 20% of r²SCAN+rVV10's value."}, {"quantity": "energy of the highest saddle, from the reactants apart", "eV": {"r²SCAN+rVV10": -0.61, "HSE06-D3(BJ)": -0.6, "optB88-vdW": -0.66, "rev-vdW-DF2": -0.58, "ωB97M-V": -0.54}, "agreement": "The slab's 5 methods with dispersion agree on the sign, and span 0.12 eV, or 20% of r²SCAN+rVV10's value."}, {"quantity": "largest rise to a saddle on the path itself, between the two states that give it in r²SCAN+rVV10", "definition": "The energy of saddle 2 less that of intermediate 2. It's the path's largest rise from a minimum to a later saddle.", "eV": {"r²SCAN+rVV10": 0.49, "HSE06-D3(BJ)": 0.41, "optB88-vdW": 0.44, "rev-vdW-DF2": 0.43, "ωB97M-V": 0.5}, "agreement": "The slab's 5 methods with dispersion span 0.09 eV, or 18% of r²SCAN+rVV10's value."}, {"quantity": "reaction energy with all the products on the surface, from the reactants apart", "eV": {"r²SCAN+rVV10": -0.95, "HSE06-D3(BJ)": -0.85, "optB88-vdW": -0.95, "rev-vdW-DF2": -0.81, "ωB97M-V": -0.91}, "agreement": "The slab's 5 methods with dispersion agree on the sign, and span 0.14 eV, or 15% of r²SCAN+rVV10's value."}], "notes": ["Where two minima follow each other on the path, the saddle between them wasn't located. They can differ in conformation or in bonding."], "states": [{"state": "saddle 2", "is": "a saddle", "energy_eV": -0.62, "lengths_Å": {"H109–N72": 1.03, "O106–Si69": 3.14, "O106–H109": 1.84, "N72–Si69": 1.86}, "angles_deg": {"O106–H109–N72": 137, "Si69–N72–H109": 110, "H109–O106–Si69": 50, "N72–Si69–O106": 58}, "imaginary_wavenumber_per_cm": 67, "bonded_neighbours_Å": {"Si69": "N70 1.72, N50 1.72, N57 1.74, N72 1.86, Si59 2.51", "N72": "H90 1.02, H109 1.03, Si69 1.86, Si59 1.86", "O106": "C107 1.25", "H109": "N72 1.03"}, "bader_charges_e": {"Si69": 3.17, "N72": -1.72, "O106": -1.31, "H109": 0.5, "sum over the atoms from the gas": -0.36}, "gap_eV": {"r²SCAN+rVV10": 4.02, "HSE06-D3(BJ)": 4.9}, "dipole_e_Å": -0.16}, {"state": "the path's end", "is": "a minimum", "energy_eV": -0.95, "lengths_Å": {"H109–N72": 1.02, "O106–Si69": 1.71, "O106–H109": 2.62, "N72–Si69": 3.32}, "bonded_neighbours_Å": {"Si69": "O106 1.71, N50 1.71, N70 1.75, N57 1.75", "N72": "H90 1.01, H109 1.02, Si59 1.72", "O106": "C107 1.32, Si69 1.71", "H109": "N72 1.02"}, "bader_charges_e": {"Si69": 3.21, "N72": -1.56, "O106": -1.42, "H109": 0.41, "sum over the atoms from the gas": -0.48}, "gap_eV": {"r²SCAN+rVV10": 3.84, "HSE06-D3(BJ)": 4.57}, "dipole_e_Å": 0.43}], "notes_on_the_results": {"doubts": ["At saddle 2 none of the step's own bonds is clearly forming or breaking: each is either well beyond a bond's length or little changed by the unstable mode, in which O106 moves most. So it's either a very loose saddle or that of another motion on the way, such as a group's turning. Values that rest on it are this path's, and a better path may lie lower."]}}], "rates": {"about": "Rates are by transition-state theory, from each named method's energies on r²SCAN+rVV10's structures, with a value for each temperature. The spread is the range of the methods' logarithms. rev-vdW-DF2 and optB88-vdW are close kin, so their agreement shows little. Gases are ideal, with their translation, rigid rotation, symmetry number and spin. Calculated vibrations are r²SCAN+rVV10's harmonic ones, of the whole molecule and of the surface's light atoms that it engages. A small imaginary one counts as real, and any under 50 cm⁻¹ is raised to that. Estimated vibrations come from a rule of ours, which turns a gas's rigid motions into soft vibrations and is fitted to calculated ones, so their prefactors are only typical ones. On 919 calculated states, most of them outside that fit, it misses the free energy's thermal part by 12% on average (about 13-fold in a rate at 280 °C), and by far more with bulky ligands, so it's shifted to match a like calculated state where there is one. Every site is taken to cover 0.2 nm², to match the calculated one, to ignore its neighbours and to trap each molecule that strikes it while it's empty. Desorption follows from that by detailed balance. “At once” marks a constant over kT/h, about 10¹³ s⁻¹, where this theory fails and no spread is given. A reaction's rate is how fast an unreacted site is converted for good, if that were its only reaction. A product can fall back until its by-product leaves, or until a further step uses it up, which is assumed to take a second. Only the time that a site spends unreacted is counted, so a rate can exceed that step's. The rate includes the wait for a molecule, so it can't exceed the collisions, and methods that all reach that limit may still differ on the barrier. Tunnelling, other conformers and a weakly bound molecule's free gliding are left out, so the spread isn't the whole error. These are single steps on an ideal face, and not rates of growth.", "celsius": [150, 250, 350, 450], "gas_pressure_Pa": 10, "log10_collisions_with_a_site_per_second": [4.6, 4.5, 4.5, 4.5], "the_whole_molecule": {"vibrations": "calculated", "entropy_of_adsorption_J_per_mol_K_at_250_C_and_1_bar": -176, "desorption": {"log10_prefactor_per_second_at_250_C": 17.5, "arrhenius_activation_energy_eV_at_250_C": {"r²SCAN+rVV10": 0.96, "rev-vdW-DF2": 0.88, "optB88-vdW": 0.95, "HSE06-D3(BJ)": 0.97, "ωB97M-V": 0.84}, "log10_rate_constant_per_second": {"r²SCAN+rVV10": [6.1, 8.3, 9.7, 10.8], "rev-vdW-DF2": [7.0, 9.0, 10.4, 11.3], "optB88-vdW": [6.2, 8.4, 9.8, 10.9], "HSE06-D3(BJ)": [5.9, 8.1, 9.6, 10.7], "ωB97M-V": [7.5, 9.4, 10.7, 11.6], "spread": [1.6, 1.3, 1.1, 0.9]}}, "log10_share_of_sites_taken_if_it_did_not_react": {"r²SCAN+rVV10": [-1.5, -3.7, -5.2, -6.3], "rev-vdW-DF2": [-2.4, -4.5, -5.9, -6.9], "optB88-vdW": [-1.6, -3.8, -5.3, -6.4], "HSE06-D3(BJ)": [-1.3, -3.6, -5.1, -6.2], "ωB97M-V": [-2.9, -4.9, -6.2, -7.1], "spread": [1.6, 1.3, 1.1, 0.9]}}, "reactions": [{"equation": "NH₂* + HCOOH → O₂CH* + NH₃", "vibrations": "calculated", "over_its_transition_state_from_the_bound_molecule": {"log10_prefactor_per_second_at_250_C": 13.5, "arrhenius_activation_energy_eV_at_250_C": {"r²SCAN+rVV10": 0.96, "rev-vdW-DF2": 0.94, "optB88-vdW": 0.91, "HSE06-D3(BJ)": 1.05, "ωB97M-V": 0.91}, "log10_rate_constant_per_second": {"r²SCAN+rVV10": [2.1, 4.3, 5.8, 6.8], "rev-vdW-DF2": [2.4, 4.5, 6.0, 7.0], "optB88-vdW": [2.7, 4.8, 6.2, 7.2], "HSE06-D3(BJ)": [1.0, 3.4, 5.0, 6.2], "ωB97M-V": [2.7, 4.8, 6.2, 7.2], "spread": [1.7, 1.4, 1.2, 1.0]}}, "log10_reverse_rate_constant_per_second": {"r²SCAN+rVV10": [3.6, 5.1, 6.1, 6.8], "rev-vdW-DF2": [4.0, 5.4, 6.3, 7.0], "optB88-vdW": [3.8, 5.3, 6.2, 6.9], "HSE06-D3(BJ)": [3.5, 5.0, 6.0, 6.8], "ωB97M-V": [3.0, 4.6, 5.7, 6.5], "spread": [1.0, 0.8, 0.6, 0.5]}, "desorption_of_its_by_product": {"log10_prefactor_per_second_at_250_C": 14.8, "arrhenius_activation_energy_eV_at_250_C": {"r²SCAN+rVV10": 0.19, "optB88-vdW": 0.2, "ωB97M-V": 0.18}, "log10_rate_constant_per_second": {"r²SCAN+rVV10": [12.4, 12.9, "at once", "at once"], "rev-vdW-DF2": [12.9, "at once", "at once", "at once"], "optB88-vdW": [12.3, 12.8, 13.1, "at once"], "HSE06-D3(BJ)": [12.8, "at once", "at once", "at once"], "ωB97M-V": [12.6, 13.0, "at once", "at once"], "spread": [0.6, null, null, null]}}, "log10_chance_that_a_colliding_molecule_reacts_before_it_leaves": {"r²SCAN+rVV10": [-4.0, -4.0, -4.0, -3.9], "rev-vdW-DF2": [-4.6, -4.5, -4.4, -4.3], "optB88-vdW": [-3.5, -3.6, -3.6, -3.6], "HSE06-D3(BJ)": [-4.9, -4.7, -4.6, -4.5], "ωB97M-V": [-4.8, -4.6, -4.5, -4.4], "spread": [1.4, 1.1, 1.0, 0.9]}, "log10_rate_per_site_per_second_if_it_were_the_only_reaction": {"r²SCAN+rVV10": [0.6, 0.5, 0.5, 0.5], "rev-vdW-DF2": [0.0, 0.0, 0.1, 0.1], "optB88-vdW": [1.1, 1.0, 0.9, 0.8], "HSE06-D3(BJ)": [-0.3, -0.2, -0.1, 0.0], "ωB97M-V": [-0.2, -0.1, 0.0, 0.0], "spread": [1.4, 1.2, 1.0, 0.8]}}, {"equation": "HCOOH → O₂CH* + H*, by O–H scission, opening one of the face's Si–N bonds", "note": "By r²SCAN+rVV10 at 150 °C its product mostly falls back, so its rate rests on the assumed further step, and would be higher if that is quicker.", "vibrations": "calculated and estimated", "over_its_transition_state_from_the_bound_molecule": {"log10_prefactor_per_second_at_250_C": 13.5, "log10_rate_constant_per_second": {"r²SCAN+rVV10": [8.1, 9.1, 9.8, 10.3], "rev-vdW-DF2": [8.6, 9.5, 10.2, 10.7], "optB88-vdW": [8.7, 9.6, 10.3, 10.7], "HSE06-D3(BJ)": [7.8, 8.9, 9.6, 10.2], "ωB97M-V": [8.5, 9.5, 10.1, 10.6], "spread": [0.9, 0.7, 0.7, 0.5]}}, "log10_rate_per_site_per_second_if_it_were_the_only_reaction": {"r²SCAN+rVV10": [-2.4, -4.5, -5.9, -6.9], "rev-vdW-DF2": [-4.1, -5.9, -7.0, -7.9], "optB88-vdW": [-2.4, -4.5, -5.8, -6.9], "HSE06-D3(BJ)": [-3.7, -5.5, -6.7, -7.6], "ωB97M-V": [-2.9, -4.9, -6.2, -7.2], "spread": [1.7, 1.4, 1.2, 1.0]}}]}, "run_times": ["placing of the adsorbate's starts, by geometry alone: 3 s on 4 vCPUs (Intel Xeon).", "relaxations with a learned potential, and not DFT, 2 runs (110 atoms): 1 to 12 s each on one shared H100.", "anneals by molecular dynamics, and relaxations with a learned potential, and not DFT, 3 runs (106 to 110 atoms): 19 to 66 s each on one shared H100.", "search for poses with the learned potential PET-MAD-S 1.6.0 and D3 (110 atoms): 1,380 s on 16 vCPUs (Intel Xeon).", "r²SCAN+rVV10 relaxation, with the learned potential PET-MAD choosing the steps, 15 runs (105 to 110 atoms): 30 to 214 s each on 16 vCPUs (AMD EPYC, Intel Xeon).", "r²SCAN+rVV10 single point, with a search for lower electronic states, 25 runs (105 to 110 atoms): 34 to 202 s each on 16 vCPUs (AMD EPYC, Intel Xeon).", "r²SCAN+rVV10 relaxation of a molecule in the DFT code, with the learned potential PET-MAD choosing the steps, 2 runs (4 to 5 atoms): 20 to 21 s each on 8 vCPUs (AMD EPYC, Intel Xeon).", "r²SCAN+rVV10 single point of a molecule in the DFT code, with a search for lower electronic states, 2 runs (4 to 5 atoms): 20 to 22 s each on 8 vCPUs (AMD EPYC, Intel Xeon).", "search for the step's paths with the learned potential PET-MAD and D3(BJ), 2 runs (110 atoms): 3,139 to 3,686 s each on 32 vCPUs (AMD EPYC, Intel Xeon).", "first guesses at the step's saddles with the learned potential PET-MAD and D3(BJ), 2 runs (110 atoms): 257 to 319 s each on 16 vCPUs (AMD EPYC, Intel Xeon).", "searches for saddles and their ends with a learned potential, and not DFT, 6 runs (110 atoms): 30 to 244 s each on one shared H100.", "turning groups about their bonds, with no energies, 2 runs: 2 to 3 s each on 4 vCPUs (Intel Xeon).", "checks of the proposed structures with the learned potential PET-MAD and D3(BJ), 2 runs (110 atoms): 174 to 235 s each on 8 vCPUs (AMD EPYC).", "r²SCAN+rVV10 search for saddles and their ends in the DFT code, with the learned potential PET-MAD choosing the steps, 2 runs (110 atoms): 283 to 1,359 s each on 32 vCPUs (AMD EPYC).", "rev-vdW-DF2 single point of a molecule in the DFT code, with a search for lower electronic states, 2 runs (4 to 5 atoms): 10 to 15 s each on 8 vCPUs (AMD EPYC).", "optB88-vdW single point of a molecule in the DFT code, with a search for lower electronic states, 2 runs (4 to 5 atoms): 10 to 12 s each on 8 vCPUs (AMD EPYC).", "HSE06-D3(BJ) single point of a molecule in the DFT code, with a search for lower electronic states, 2 runs (4 to 5 atoms): 10 to 14 s each on 8 vCPUs (AMD EPYC).", "ωB97M-V single point of a molecule in the DFT code, with a search for lower electronic states, 2 runs (4 to 5 atoms): 26 to 33 s each on 8 vCPUs (AMD EPYC).", "rev-vdW-DF2 single point, with a search for lower electronic states, 3 runs (105 to 110 atoms): 23 to 59 s each on 16 vCPUs (AMD EPYC, Intel Xeon).", "optB88-vdW single point, with a search for lower electronic states, 3 runs (105 to 110 atoms): 30 to 31 s each on 16 vCPUs (AMD EPYC).", "HSE06-D3(BJ) single point, with a search for lower electronic states (105 atoms): 20 s on one H200.", "ωB97M-V single point, with a search for lower electronic states (105 atoms): 26 s on one H200.", "rev-vdW-DF2 single points on 6 structures in the DFT code, with a search for lower electronic states (110 atoms): 155 s on 16 vCPUs (AMD EPYC).", "optB88-vdW single points on 6 structures in the DFT code, with a search for lower electronic states (110 atoms): 153 s on 16 vCPUs (AMD EPYC).", "HSE06-D3(BJ) single points on 6 structures in the DFT code, with a search for lower electronic states (110 atoms): 73 s on one H100.", "ωB97M-V single points on 6 structures in the DFT code, with a search for lower electronic states (110 atoms): 162 s on one H100.", "r²SCAN+rVV10 search for saddles and their ends in the DFT code, with the learned potential PET-MAD choosing the steps (110 atoms): 848 s on 16 vCPUs (AMD EPYC).", "HSE06-D3(BJ) single point, with a search for lower electronic states, 2 runs (106 to 110 atoms): 14 s each on one H100.", "ωB97M-V single point, with a search for lower electronic states, 2 runs (106 to 110 atoms): 27 s each on one H100.", "rev-vdW-DF2 single points on 5 structures in the DFT code, with a search for lower electronic states (110 atoms): 161 s on 16 vCPUs (AMD EPYC).", "optB88-vdW single points on 5 structures in the DFT code, with a search for lower electronic states (110 atoms): 434 s on 16 vCPUs (Intel Xeon).", "HSE06-D3(BJ) single points on 5 structures in the DFT code, with a search for lower electronic states (110 atoms): 63 s on one H100.", "ωB97M-V single points on 5 structures in the DFT code, with a search for lower electronic states (110 atoms): 150 s on one H100.", "r²SCAN+rVV10 force constants by finite differences in the DFT code, 10 runs (105 to 110 atoms): 143 to 1,451 s each on 16 vCPUs (AMD EPYC, Intel Xeon).", "r²SCAN+rVV10 force constants by finite differences in the DFT code, 2 runs (4 to 5 atoms): 75 to 233 s each on 8 vCPUs (AMD EPYC, Intel Xeon)."]}